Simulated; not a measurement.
{"formula": "Y2AgZn2", "space_group": "C2/m", "property": "relaxed structure and formation energy", "method": {"name": "r²SCAN", "program": "dft", "known_error": "On alloys and other crystals with few anions or none in our tests, it missed measured formation enthalpies by 0.05 eV per atom and volumes by 1.5% on average. Its competing phases and elements may have used any of our builds. Put on one zero, their energies agreed within 0.13 meV per atom in nine of ten, but about one magnetic run in fifty ended in another state."}, "notes": ["A learned potential took the relaxation's first steps, and DFT finished it. No distortion of lower symmetry was looked for, except any that an order of spins or orbitals brings, so the crystal may be unstable against one.", "The hull is built from a list of measured and predicted phases of these elements, in the same method. Most of those were relaxed by a learned potential and then loosely by DFT, which in a few left the potential's cell as it was.", "In our tests the cohesive energies of 22 transition metals missed by 0.4 eV per atom on average, and a compound carries its elements' errors in proportion.", "The states at the Fermi level are averaged over about 0.1 eV.", "A label such as Y1 counts that element's sites, in the structure's order.", "The formation energy is relative to hcp Y (ferromagnetic in r²SCAN, unlike the real metal; the moments lower that metal by about 40 meV per Y atom), fcc Ag and hcp Zn.", "Our list of phases has no other structure of this formula, so none was compared."], "values": {"formation_energy_eV_per_atom": -0.342, "energy_above_hull_meV_per_atom": 59, "cohesive_energy_eV_per_atom": 3.15, "band_gap_eV": 0.0, "states_at_fermi_level_per_eV_per_atom": 0.6, "unenhanced_sommerfeld_coefficient_mJ_per_K2_per_mol_of_atoms": 1.42, "density_g_per_cm3": 6.3, "volume_Å3_per_atom": 21.97, "magnetic_order": "none", "dimensions_of_bonding": 3, "is_polar": false, "nearest_neighbours_Å": {"Zn–Zn": 2.48, "Ag–Zn": 2.62, "Y–Zn": 2.92, "Y–Ag": 3.0}, "neighbours": {"Y1": "4 Ag (1 at 3.00, 2 at 3.07 and 1 at 3.28 Å), 7 Zn (2 at 3.17, 2 at 3.20 and 3 at 3.21 Å) and 4 Y (1 at 3.58, 1 at 3.71 and 2 at 3.80 Å)", "Y2": "6 Zn (1 at 2.92, 3 at 3.11 and 2 at 3.19 Å), 2 Ag at 3.34 Å and 6 Y at 3.57 to 3.80 Å", "Ag": "4 Zn (3 at 2.62 and 1 at 2.83 Å) and 6 Y at 3.00 to 3.34 Å", "Zn1": "1 Zn at 2.49 Å, 3 Ag (2 at 2.62 and 1 at 2.83 Å) and 6 Y (1 at 3.11, 2 at 3.17 and 3 at 3.21 Å)", "Zn2": "1 Zn at 2.48 Å, 1 Ag at 2.62 Å and 7 Y at 2.92 to 3.20 Å"}, "shortest_distances_of_other_pairs_Å": {"Ag–Ag": 3.8}, "lowest_mixture_of_other_formulas": [{"formula": "YZn2", "space_group": "Imma", "share_of_atoms": 0.6, "formation_energy_eV_per_atom": -0.453, "structure_is_by_analogy": true}, {"formula": "YAg", "space_group": "Pm-3m", "share_of_atoms": 0.4, "formation_energy_eV_per_atom": -0.323, "structure_is_from": "the Materials Project"}], "energy_above_that_mixture_meV_per_atom": 59}, "structure": {"cell": {"a": 10.085, "b": 4.553, "c": 10.642, "beta": 115.96}, "sites": [["Y", "4i", 0.0128, 0, 0.3314], ["Y", "4i", 0.1945, 0, 0.1077], ["Ag", "4i", 0.2762, 0, 0.6521], ["Zn", "4i", 0.3633, 0, 0.4324], ["Zn", "4i", 0.4852, 0, 0.1098]], "relaxed_in": "r²SCAN", "before_relaxation": {"source": "a calculated one from the Alexandria database", "space_group": "C2/m", "cell": {"a": 10.271, "b": 4.566, "c": 10.617, "beta": 115.87}, "sites": [["Y", "4i", 0.0114, 0, 0.3302], ["Y", "4i", 0.1921, 0, 0.1066], ["Ag", "4i", 0.2763, 0, 0.6531], ["Zn", "4i", 0.3638, 0, 0.4317], ["Zn", "4i", 0.4804, 0, 0.1104]]}}, "notes_on_the_results": {"notes": ["No lower state came from starting with parallel or opposed spins."]}, "run_times": {"relaxation_and_ground_state": ["The learned potential PET-MAD, first guess at the structure, which DFT may not use (10 atoms): 11 s on 4 vCPUs (AMD EPYC).", "r²SCAN single point, 3 runs (10 atoms): from 12 s (162 k-points, light settings) to 24 s (50 k-points, spin-polarised) on 4 vCPUs (Intel Xeon), summing to 52 s.", "r²SCAN single point, 9 runs: from 7 s (10 atoms, 192 k-points, spin-polarised, light settings) to 25 s (20 atoms, 81 k-points, spin-polarised, light settings) on 16 vCPUs (AMD EPYC), summing to 2.4 min.", "r²SCAN relaxation, 4 runs (10 atoms): from 10 s (192 k-points, 5 steps) to 65 s (200 k-points, spin-polarised, 10 steps) on 16 vCPUs, summing to 2.6 min.", "r²SCAN single point with band energies (10 atoms, 240 k-points, bands at 283 k-points): 18 s on 16 vCPUs (AMD EPYC).", "Together these used 88 vCPU-minutes."]}}